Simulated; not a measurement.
{"property": "core-level binding energies and their shifts (XPS)", "surface": "bare Ge(100), with buckled dimers (p(2×2))", "species": "What this step leaves on the surface.", "step": "Dissociative adsorption, on bare Ge(100), with buckled dimers (p(2×2)): TiCl₄ dissociates at its bond to Cl", "equation": "TiCl₄ → TiCl₃* + Cl*", "notation": "A star marks what is bound to the surface.", "molecules": ["TiCl₄, titanium tetrachloride"], "structure_from": "r²SCAN+rVV10 in our DFT code relaxed it, after a search with a learned potential. In that functional the step's energy is -1.33 eV, where a negative one is downhill. That doesn't show that the step occurs, and the product may have lower forms.", "series": ["Core levels after a step on several surfaces: TiCl₄ dissociates at its bond to Cl, changing the surface", "Core levels after a step on bare Ge(100), with buckled dimers (p(2×2)): MCl₄ dissociates at its bond to Cl, changing the central atom M", "Core levels after a step on bare Ge(100), with buckled dimers (p(2×2)): TiL₄ dissociates at its bond to L, changing the ligand L", "Core levels after a step on bare Ge(100), with buckled dimers (p(2×2)): TiCl₄ loses one Cl after another, the first as it arrives from the gas, changing the number of ligands already lost"], "slab": "The slab was cut from the bulk crystal, with 7 atomic layers and an H-capped back. The lowest 2 layers and their H are held. Here its cell has 56 Ge, 16 H, Ti and 4 Cl in all, on 1.28 nm², which makes 0.78 of the added species per nm². The p(2×2) buckling stands in for the real face's closely related c(4×2).", "definition": "A binding energy is the energy that takes one electron out of that atom's core shell, with the other electrons relaxed and the nuclei held, as in the main line of an X-ray photoelectron spectrum (XPS). It counts from the clean face's vacuum level, with the substrate's own lines held where they are on the clean face, as spectra are aligned in practice. A measured spectrum counts from the sample's Fermi level, and so lies several eV lower, so it's the distances between the lines here, the substrate's included, that compare with one. A shift is this line less the other, so that a positive one is a higher binding energy. Its initial-state part is the change in the depth of the shell's Kohn–Sham level without a hole, and its final-state part is the rest, which is negative where the hole is better screened. Satellites, multiplets and vibrations are left out.", "method": "Plane-wave PAW DFT in VASP 6.6.1, in r²SCAN, HSE06 and PBEsol, all on that one structure, with a cutoff of 450 eV, real-space projectors, Gaussian smearing of 0.05 eV, a shifted 2×2 mesh, and the Coulomb kernel cut off across the vacuum. The PAW files are Ge_d, H, Ti_sv and Cl_GW. Each energy is the difference of two self-consistent total energies, with and without the hole (ΔSCF). The hole is spherical and has no spin, and the rest of the core is frozen. The runs have no spin. The electron leaves the slab. Our own classical correction turns the thin slab, with a hole in every cell, into a thick solid with one hole. It treats the hole as a charge in a layered dielectric (after Komsa and Pasquarello, Phys. Rev. Lett. 110, 095505, 2013), whose permittivity is the slab's own answer to a field in r²SCAN. With a hole the bands' fillings are held, with few or no empty bands, so VASP's warnings of too few bands and of their order are expected. The energy is minimised until a step gains under 3 meV, or for at most 16 steps (twice, if those still gain over 30), in PBEsol from the ground state's orbitals, and then in each other functional from the last one's. That aims at the state which grows out of the ground state, though where the hole pulls an empty level down, electrons can drift into it. Ge's 3d shell is in the valence, so a hole in its 3p shell stands in for one in 3d. HSE06 took one point of that mesh, plus r²SCAN's change from there to the whole mesh. Charges are Bader's, from critic2, and count the hole's own. They're only a rough guide to a shift, since a hole makes its atom's basin swell, and the border between two atoms of one element moves easily. So a species' gain of Bader electrons overstates what the hole draws from the slab, most of all where its atom is bonded to the surface. A bond here is a distance within about 0.4 Å of the sum of two covalent radii.", "scale": "The calculation gives only differences, so each functional is made to match one measured line of each element, which no shift depends on: Ti 2p3/2 at 453.8 eV from the Fermi level in titanium (as given by the X-Ray Data Booklet), with HSE06 made to match r²SCAN on TiCl4 gas instead; Cl 2p3/2 at 207.39 eV in HCl gas (as given by Beach, 1985); Ge 3d5/2 at 36.85 eV in GeH4 gas (our estimate from the unresolved doublet's 36.9 eV in Perry and Jolly, 1973, on a later calibration). ", "known_errors": "Our lab check was on bare and ended faces of Si, Ge, diamond and SiC, small organic molecules on Si and Ge, and bare III–V faces. r²SCAN missed 31 measured shifts between two lines of one element in one sample by 0.12 eV on average, or 25% of their mean size (HSE06 by 0.12 eV and PBEsol by 0.14 eV), and by 0.6 at most, and had the right sign in 24 of the 25 of 0.2 eV or more. It missed 6 distances between lines of unlike elements by 0.17 eV on average, or 0.06% (HSE06 by 0.16 eV and PBEsol by 0.24 eV), and by 0.3 at most. In a change of those from one species or surface to another it missed by 0.23 eV, or 25% of the changes' mean size. That met our own marks. It had no case like this one, with such a species on this sort of substrate, so these values' errors may be larger. A transition metal's own line in a compound is less sure: r²SCAN missed 6 measured shifts of Ti, Cr, Fe and Co between gases by 0.45 eV on average, or 18% (HSE06 by 0.30 eV). The scale of Ti is set in a metallic crystal, and carries over to other materials less well. On such scales r²SCAN's binding energies of gases were off from measurements by -0.1 to +0.1 eV for Sn, -1.2 to -0.3 eV for Ti, -1.1 to -0.3 eV for Cr, +0.3 to +0.4 eV for Fe and +0.2 to +0.9 eV for Co (at most 0.3%), and no other element was tested. A distance between such a line and another element's has that error too, and shifts between like compounds should be surer. On the molecules by which we chose the PAW files, r²SCAN's shifts differed on average from those of all-electron PySCF, whose whole core relaxes, by 0.09 eV for Ti (3%; 3 molecules; 0.10 eV in the final-state part alone), 0.09 eV for Cl (3%; 7 molecules; 0.03 eV in the final-state part alone) and 0.04 eV for Ge (1%; 5 molecules; 0.10 eV in the final-state part alone). In tests on a few insulators and semiconductors, a line moved by 0.03 eV on average and 0.16 at most with the holes twice as far apart, at the same coverage (21 holes, in PBEsol); by 0.03 eV on average and 0.10 at most with a thicker slab (9 holes, in PBEsol); by 0.01 eV on average and 0.08 at most with a finer k-mesh (15 holes, in PBEsol); by 0.03 eV on average and 0.13 at most with a cutoff of 600 eV and exact projectors (9 holes, in r²SCAN). No shift of a surface species from a free molecule was checked against measurements, and such a one also has the error of the face's vacuum level. The lines are for this coverage, and include the field of the species in the other cells. In three PBEsol tests outside metals, a quarter of the coverage moved a line by 0.14 to 0.37 eV, or 14 to 27% of the species' change to the vacuum level. A line also depends on its structure: bonds 0.02 Å shorter moved one molecule's Hf 4f by 0.22 eV.", "substrate": {"about": "Its own lines are of a hole on one atom near the clean slab's middle, which is only 4 Å under its outermost atoms, moved by their initial-state shifts to the mean of that element's atoms there.", "binding_energy_eV": {"Ge 3d5/2": {"r²SCAN": 33.8, "HSE06": 33.82, "PBEsol": 33.82}}, "standard_deviation_of_those_atoms'_levels_in_r²SCAN_eV": {"Ge": 0.07}, "electronic_permittivity_in_the_slab's_middle_in_r²SCAN": 15.8, "change_of_the_vacuum_level_from_the_clean_face's_in_r²SCAN_eV": 0.41}, "lines": [{"line": "Ti 2p3/2", "atom": "Ti1", "which_is": "Ti in Cl3Ti, bonded to 3 Cl, and to 2 Ge of the surface", "atoms_like_it_with_itself": 1, "bond_lengths_ang": {"Cl": [2.17, 2.19, 2.36], "surface Ge": [2.5, 3.0]}, "height_over_the_clean_face's_outermost_heavy_atom_ang": 1.2, "doubt": "Its energy was slow to settle, probably as electrons drifted into a level that the hole pulls down. So every functional's value may include some or all of that transfer, and a measured line may be split, or lie higher. ", "binding_energy_eV": {"r²SCAN": 460.61, "HSE06": 460.39, "PBEsol": 460.31}, "shifts": [{"from": "free TiCl4's Ti bonded to 4 Cl", "eV": {"r²SCAN": -4.35, "HSE06": -4.57, "PBEsol": -4.24}, "initial-state_part_in_r²SCAN_eV": -1.05, "final-state_part_in_r²SCAN_eV": -3.3}], "in_r²SCAN": {"bader_charge_without_and_with_the_hole_e": [1.73, 1.39], "species'_gain_of_bader_electrons_with_the_hole": 0.94, "correction_for_the_hole's_images_already_included_eV": 2.19}}, {"line": "Cl 2p3/2", "atom": "Cl2", "which_is": "Cl in Cl3Ti, bonded to Ti, and to Ge of the surface", "atoms_like_it_with_itself": 1, "bond_lengths_ang": {"Ti": [2.36], "surface Ge": [2.45]}, "height_over_the_clean_face's_outermost_heavy_atom_ang": 1.5, "binding_energy_eV": {"r²SCAN": 204.03, "HSE06": 203.99, "PBEsol": 203.98}, "shifts": [{"from": "free TiCl4's Cl bonded to Ti", "eV": {"r²SCAN": -2.0, "HSE06": -2.07, "PBEsol": -2.05}, "initial-state_part_in_r²SCAN_eV": 0.14, "final-state_part_in_r²SCAN_eV": -2.14}], "in_r²SCAN": {"bader_charge_without_and_with_the_hole_e": [-0.59, 0.01], "species'_gain_of_bader_electrons_with_the_hole": 0.39, "correction_for_the_hole's_images_already_included_eV": 2.42}}, {"line": "Cl 2p3/2", "atom": "Cl3", "which_is": "Cl, bonded to Ge of the surface", "atoms_like_it_with_itself": 1, "bond_lengths_ang": {"surface Ge": [2.19]}, "height_over_the_clean_face's_outermost_heavy_atom_ang": 1.5, "binding_energy_eV": {"r²SCAN": 202.99, "HSE06": 202.94, "PBEsol": 202.97}, "shifts": [{"from": "free TiCl4's Cl bonded to Ti", "eV": {"r²SCAN": -3.04, "HSE06": -3.13, "PBEsol": -3.06}, "initial-state_part_in_r²SCAN_eV": -1.17, "final-state_part_in_r²SCAN_eV": -1.87}], "in_r²SCAN": {"bader_charge_without_and_with_the_hole_e": [-0.56, 0.07], "species'_gain_of_bader_electrons_with_the_hole": 0.29, "correction_for_the_hole's_images_already_included_eV": 2.44}}, {"line": "Cl 2p3/2", "atom": "Cl4", "which_is": "Cl in Cl3Ti, bonded to Ti", "atoms_like_it_with_itself": 1, "bond_lengths_ang": {"Ti": [2.17]}, "height_over_the_clean_face's_outermost_heavy_atom_ang": 3.0, "doubt": "Its energy was slow to settle, probably as electrons drifted into a level that the hole pulls down. So every functional's value may include some or all of that transfer, and a measured line may be split, or lie higher. ", "binding_energy_eV": {"r²SCAN": 203.47, "HSE06": 203.5, "PBEsol": 203.43}, "shifts": [{"from": "free TiCl4's Cl bonded to Ti", "eV": {"r²SCAN": -2.56, "HSE06": -2.56, "PBEsol": -2.6}, "initial-state_part_in_r²SCAN_eV": -0.5, "final-state_part_in_r²SCAN_eV": -2.06}], "in_r²SCAN": {"bader_charge_without_and_with_the_hole_e": [-0.5, 0.09], "species'_gain_of_bader_electrons_with_the_hole": 0.48, "correction_for_the_hole's_images_already_included_eV": 2.61}}, {"line": "Cl 2p3/2", "atom": "Cl5", "which_is": "Cl in Cl3Ti, bonded to Ti", "atoms_like_it_with_itself": 1, "bond_lengths_ang": {"Ti": [2.19]}, "height_over_the_clean_face's_outermost_heavy_atom_ang": 1.2, "doubt": "Its energy was slow to settle, probably as electrons drifted into a level that the hole pulls down. So every functional's value may include some or all of that transfer, and a measured line may be split, or lie higher. ", "binding_energy_eV": {"r²SCAN": 203.88, "HSE06": 203.93, "PBEsol": 203.82}, "shifts": [{"from": "free TiCl4's Cl bonded to Ti", "eV": {"r²SCAN": -2.14, "HSE06": -2.14, "PBEsol": -2.21}, "initial-state_part_in_r²SCAN_eV": -0.11, "final-state_part_in_r²SCAN_eV": -2.03}], "in_r²SCAN": {"bader_charge_without_and_with_the_hole_e": [-0.56, 0.05], "species'_gain_of_bader_electrons_with_the_hole": 0.37, "correction_for_the_hole's_images_already_included_eV": 2.42}}, {"line": "Ge 3d5/2", "atom": "Ge6", "which_is": "surface Ge bonded to 4 Ge, and to Ti of the species", "atoms_like_it_with_itself": 1, "bond_lengths_ang": {"Ge": [2.47, 2.48, 2.48, 2.53], "species Ti": [3.0]}, "height_over_the_clean_face's_outermost_heavy_atom_ang": -1.7, "binding_energy_eV": {"r²SCAN": 33.79, "HSE06": 33.85, "PBEsol": 33.81}, "shifts": [{"from": "the substrate's own line", "eV": {"r²SCAN": -0.01, "HSE06": 0.02, "PBEsol": -0.01}, "initial-state_part_in_r²SCAN_eV": 0.02, "final-state_part_in_r²SCAN_eV": -0.03}], "in_r²SCAN": {"bader_charge_without_and_with_the_hole_e": [-0.24, -0.53], "correction_for_the_hole's_images_already_included_eV": 2.24}}, {"line": "Ge 3d5/2", "atom": "Ge7", "which_is": "surface Ge bonded to 3 Ge, and to Cl of the species", "atoms_like_it_with_itself": 2, "bond_lengths_ang": {"Ge": [2.46, 2.46, 2.53], "species Cl": [2.19]}, "height_over_the_clean_face's_outermost_heavy_atom_ang": -0.6, "binding_energy_eV": {"r²SCAN": 34.21, "HSE06": 34.29, "PBEsol": 34.18}, "shifts": [{"from": "the substrate's own line", "eV": {"r²SCAN": 0.41, "HSE06": 0.47, "PBEsol": 0.36}, "initial-state_part_in_r²SCAN_eV": 0.26, "final-state_part_in_r²SCAN_eV": 0.15}], "in_r²SCAN": {"bader_charge_without_and_with_the_hole_e": [0.44, 0.19], "range_of_the_like_atoms'_initial-state_shifts_from_this_one_eV": [0.0, 0.19], "correction_for_the_hole's_images_already_included_eV": 2.28}}, {"line": "Ge 3d5/2", "atom": "Ge8", "which_is": "surface Ge bonded to 3 Ge, and to Ti of the species", "atoms_like_it_with_itself": 1, "bond_lengths_ang": {"Ge": [2.46, 2.53, 2.53], "species Ti": [2.5]}, "height_over_the_clean_face's_outermost_heavy_atom_ang": -0.4, "binding_energy_eV": {"r²SCAN": 33.59, "HSE06": 33.72, "PBEsol": 33.6}, "shifts": [{"from": "the substrate's own line", "eV": {"r²SCAN": -0.21, "HSE06": -0.11, "PBEsol": -0.22}, "initial-state_part_in_r²SCAN_eV": -0.13, "final-state_part_in_r²SCAN_eV": -0.08}], "in_r²SCAN": {"bader_charge_without_and_with_the_hole_e": [-0.2, -0.5], "correction_for_the_hole's_images_already_included_eV": 2.25}}], "agreement_of_the_functionals": {"shifts_whose_sign_they_agree_on": 7, "shifts_whose_sign_they_disagree_on": 0, "other_shifts_within_0.1_eV_of_zero_in_one_or_more": 1, "their_mean_span": "0.11 eV, or 6% of the shifts' mean size"}, "clean_face's_top_atoms'_binding_energies_in_r²SCAN_eV": ["Ge bonded to 3 Ge, 0.0 Å deep: 33.29", "Ge bonded to 4 Ge, 1.6 Å deep: 33.65", "Ge bonded to 3 Ge, 0.8 Å deep: 33.86"], "structure": {"about": "In Å, with z along the outward normal. The atoms with lines are numbered, and the rest of the species and the slab's nearest atoms follow.", "cell_ang": [[11.313, 0.0, 0.0], [0.0, 11.313, 0.0], [0.0, 0.0, 23.0]], "atoms": ["Ti1 0.00 0.00 0.00", "Cl2 -1.61 -1.71 0.25", "Cl3 4.17 -2.07 0.30", "Cl4 1.17 -0.29 1.81", "Cl5 -0.90 1.99 0.02", "Ge6 -0.07 -0.65 -2.92", "Ge7 3.64 -1.58 -1.78", "Ge8 1.90 0.24 -1.61", "Ge -0.93 -2.73 -1.87", "Ge 2.49 -3.48 -2.83", "Ge 5.53 -0.43 -2.86", "Ge 2.73 2.16 -2.90", "Ge 1.30 -2.06 -4.43", "Ge -1.61 0.83 -4.19", "Ge -2.28 4.35 -2.06"]}, "run_times": ["the ground state of a slab in VASP, in PBEsol and then r²SCAN, with its answer to a field (77 atoms): 1,548 s on 16 vCPUs (AMD EPYC).", "the ground state of a slab in VASP, in PBEsol and then r²SCAN and then HSE06 (77 atoms): 2,623 s on 16 vCPUs (AMD EPYC).", "a core hole of a slab in VASP, in PBEsol and then r²SCAN, 8 runs (77 atoms): 481 to 886 s each on 16 vCPUs (AMD EPYC, Intel Xeon).", "a core hole of a slab in VASP, in PBEsol and then r²SCAN and then HSE06, 8 runs (77 atoms): 1,551 to 2,936 s each on 16 vCPUs (AMD EPYC, Intel Xeon)."]}